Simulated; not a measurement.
{"formula": "ZrTi3N4", "space_group": "Pm-3m", "property": "core-level binding energy in X-ray photoemission", "of": {"line": "Zr 3d5/2"}, "method": {"name": "HSE06 without the valence electrons' spin–orbit coupling, with a core electron lifted to the Fermi level on one atom in a supercell of 64 atoms, and the valence electrons relaxed (ΔSCF)", "program": "dft", "known_error": "In our tests without moments, this calculation in HSE06 put 15 measured lines of elements past Ti too low by 0.4 to 2.8 eV, so only differences between one element's crystals should be set against measurements."}, "notes": ["The energies are the calculation's own, with no measured line to set their scale. In the supercell, the DFT code's search for a lower state of the electrons was off. Satellites, vibrations and surfaces are left out."], "structure": {"cell": {"a": 4.343}, "sites": [["Zr", "1a", 0, 0, 0], ["Ti", "3c", 0, 0.5, 0.5], ["N", "1b", 0.5, 0.5, 0.5], ["N", "3d", 0.5, 0, 0]], "relaxed_in": "r²SCAN", "starting_structure": "an ordered model of a disordered alloy, made by putting other elements into a structure from the Materials Project or the Crystallography Open Database and relaxing it with the learned potential PET-OMat"}, "values": {"binding_energy_from_the_fermi_level_eV": 178.42, "counted_from": "the Fermi level"}, "ground_state": {"method": "r²SCAN", "program": "dft", "energy_above_hull_meV_per_atom": 74, "magnetic_order": "none"}, "notes_on_the_results": {"notes": ["The same calculation in plain r²SCAN gives 179.79 eV. Part of that difference is the core's own, and alike in all of the element's crystals."]}, "run_times": {"this_property": ["HSE06 single point (8 atoms, 256 k-points): 28 s on 16 vCPUs (AMD EPYC).", "HSE06 ΔSCF core-level binding energy from a ground state and a spin-polarised core-hole run (64 atoms, 32 k-points): 5.2 h on 16 vCPUs (AMD EPYC).", "r²SCAN single point (8 atoms, 256 k-points): 6 s on 4 vCPUs (AMD EPYC).", "r²SCAN ΔSCF core-level binding energy from a ground state and a spin-polarised core-hole run (64 atoms, 32 k-points): 57 s on 16 vCPUs (AMD EPYC).", "Together these used 84 vCPU-hours."]}}